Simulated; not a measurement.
{"title": "Selective deposition: binding and first reactions of pyridine on amorphous Al₂O₃ with 7.2 OH per nm²", "notation": "py is pyridine.", "series": [{"series": "Selective deposition: pyridine on each surface", "what_changes": "the surface"}, {"series": "Selective deposition: each inhibitor on amorphous Al₂O₃ with 7.2 OH per nm²", "what_changes": "the inhibitor"}], "method": {"slab": "The slab was cut from a glass that the learned potential PET-MAD-S 1.6 quenched from the melt, and that r²SCAN+rVV10 relaxed to zero stress. Its lower part is held, and carries three split water molecules. That potential placed the water, and annealed the slab, and r²SCAN+rVV10 then chose among several forms. For this record DFT relaxed all but the 52 held atoms of the slab's 111 (Al₃₆H₁₄O₆₁), in a periodic cell of 10.36 by 10.70 Å at 90° (1.11 nm²) that is 30 Å high.", "dft": "Plane-wave PAW DFT, with a cutoff of 540 eV (around which the plane waves fade out), the Γ point alone, Gaussian smearing of 0.01 eV and a dipole correction. Each gas is one molecule in a box, at the same cutoff. Structures were converged on r²SCAN+rVV10's own forces, to 0.03 eV/Å unless a doubt says otherwise, by our optimiser, in which a learned potential only chooses the next point. Each energy is then a single point with a search for lower electronic states, magnetic ones included. The values in HSE06-D3(BJ), optB88-vdW, rev-vdW-DF2 and ωB97M-V are such single points on r²SCAN+rVV10's structures, and not those methods' own minima or saddles.", "search_for_poses": "Poses of the whole molecule were proposed by the learned potential PET-MAD-S 1.6.0 and another learned potential, from 240 starts and by brief heating. DFT relaxed 6 of the lowest. The bound state is the lowest that stayed whole, of those and of the reactions' own starts, and a lower one may exist.", "search_for_reactions": "None of the sorts of reaction that we search suits this molecule and face, so only its binding was calculated. That doesn't show that it can't react.", "states": "All of these are r²SCAN+rVV10's, unless a key names another method. An atom's number is its place in the cell, and a bonded neighbour is any atom within about 1.3 times the sum of the covalent radii, which at a saddle can be a mere contact. An imaginary wavenumber is from DFT's curvature along a direction that the optimiser's model gave, so its size is a lower limit. A slab's gap and edges are those of the whole thin slab at its k-points, surface states and underside included, so they aren't the material's own. Where a molecule has no bound empty level, its LUMO is a state of its box. The dipole is the whole cell's, and is positive where its positive end is on top. Positions are those of the molecule and the atoms that hold it, with the vacuum along +z."}, "known_errors": ["This method's transition states missed our check against measurements: r²SCAN+rVV10 put 18 of 19, mostly of small molecules on silicon and metals, lower against the gas than experiments do, and was off by 0.38 eV on average (76% of their mean size, or 3.7 decades in a rate at 250 °C), and rev-vdW-DF2 by 0.30 eV (59%). A second check judged r²SCAN+rVV10's mean errors by pass marks that we fixed beforehand. Its measurements are mostly of small molecules, and its desorptions mostly of weakly bound ones, near 200 K. The 55 free-energy barriers to desorption from metals were 22% off, mostly too high, which passes, but is no better than guessing one value for all (rev-vdW-DF2 was 30% off, mostly too low, and misses). Without Au and Ag r²SCAN+rVV10's error is 32%, which would miss. The 31 on bare oxides and graphite were 18% off, which passes (rev-vdW-DF2 was 29% off, and misses). The 20 prefactors of desorption were 1.5 decades off, mostly too high, which only just passes, but is no better than guessing one value for all. The 16 free-energy barriers to a first reaction on metals were 26% off, mostly too low, which misses (rev-vdW-DF2 was 26% off, mostly too low, and misses). The 14 free-energy barriers to a layer's decomposition on metals were 51% off, mostly too high, which misses, and is no better than guessing one value for all (rev-vdW-DF2 was 50% off, and misses). The worst was four times too high, in a perfect layer that left its fragments no free site, and 3 more layers gave no value. The 10 chances that a precursor reacts at a collision were 4.2 decades off, too high in 8, which misses, and is no better than guessing one value for all (rev-vdW-DF2 was 4.0 decades off, too high in 8, and misses). About half of those references are our estimates from the dose that saturates a face, whereas the calculation is for its best site. The 12 chances that H₂ or CH₄ reacts at a collision with a metal were 1.6 decades off, too high in 12, which passes (rev-vdW-DF2 was 1.0 decades off, too high in 10, and passes). The 43 full layers' densities were 27% off, which misses. On metals the outcome was right for 42 of 43 molecules that react on heating, and 18 of 27 that leave whole, which misses. Another 5 of its slowest cases hadn't ended. No rate was checked for a precursor of Mo, Ru or Hf, on a native oxide, or for any precursor on a layer.", "In r²SCAN+rVV10, 39 bound states moved by 0.02 eV on average (1% of the binding), and by 0.2 eV at most. The tops of 34 fastest reactions moved by 0.11 eV (11% of the barrier): four were lower by 0.1 to 0.5 eV, and three were higher, the worst by 0.8 and 1.2 eV. Once a slower reaction's top fell by 0.5 eV, which made it the fastest. Both searches share their potentials and their rules for sites, so they can miss the same path.", "Outside the rates, energies are electronic ones, extrapolated to no smearing, with no zero-point, thermal or entropy terms and no spin–orbit coupling. They hold for this slab and coverage, and the slab's size wasn't varied for this case.", "The face is one ideal slab, without steps, defects or impurities other than any that its description names, and it carries one such molecule in each cell.", "These are calculated steps on ideal slabs, and no forecast of whether or where a film grows, even where the methods agree. A rule that we built on such steps called 22 of 50 published cases of selective deposition rightly (44%), where always saying “no selectivity” gets 25.", "The Al₂O₃ slab isn't in its lowest form. The values here count from the slab as it was prepared, unless they say otherwise."], "doubts": ["This is one patch of 1.1 nm² of one glass, whose sites differ from each other and from other patches'.", "Some of these results are doubtful; see the notes after them."], "binding": {"value": {"quantity": "adsorption energy, which is negative where it binds. With its sign turned it's the barrier to desorption, if none lies in the way of adsorption", "eV": {"r²SCAN+rVV10": -1.47, "HSE06-D3(BJ)": -1.47, "optB88-vdW": -1.48, "rev-vdW-DF2": -1.34, "ωB97M-V": -1.49}, "agreement": "The slab's 5 methods with dispersion agree on the sign, and span 0.15 eV, or 10% of r²SCAN+rVV10's value."}, "relaxed_poses_above_the_lowest_in_r²SCAN+rVV10_eV": "0.00, 0.01, 0.11, 0.43, 0.45, 0.48. These are the relaxations' own energies, before any search for a lower magnetic state.", "held_by": "1 bond between its N and the face's Al", "shortest_distances_Å": {"its N to the face's Al": 2.04}, "states": {"the surface alone": {"bonded_neighbours_Å": {"Al89": "O90 1.82, O81 1.85, O71 1.85, O56 1.88, O78 1.93"}, "bader_charges_e": {"Al89": 2.59}, "gap_eV": {"r²SCAN+rVV10": 4.59, "HSE06-D3(BJ)": 5.68}, "band_edges_from_the_vacuum_eV": {"r²SCAN+rVV10": {"highest_filled": -6.72, "lowest_empty": -2.14}, "HSE06-D3(BJ)": {"highest_filled": -7.6, "lowest_empty": -1.92}}, "dipole_e_Å": -0.24}, "the free molecule": {"bonded_neighbours_Å": {"C114": "H120 1.09, N115 1.33, C113 1.39", "N115": "C114 1.33, C116 1.33"}, "bader_charges_e": {"C114": 0.58, "N115": -1.24}, "homo_lumo_gap_eV": {"r²SCAN+rVV10": 4.56, "HSE06-D3(BJ)": 5.78}}, "the bound molecule": {"bonded_neighbours_Å": {"Al89": "O90 1.81, O71 1.88, O81 1.91, O78 1.96, O56 2.15, N115 2.04", "C114": "H120 1.09, N115 1.34, C113 1.38", "N115": "C116 1.34, C114 1.34, Al89 2.04"}, "bader_charges_e": {"Al89": 2.6, "C114": 0.53, "N115": -1.42, "sum over the atoms from the gas": 0.01}, "gap_eV": {"r²SCAN+rVV10": 3.59, "HSE06-D3(BJ)": 4.83}, "dipole_e_Å": 0.41}}, "vibrations": {"method": "r²SCAN+rVV10, harmonic, with imaginary wavenumbers written as negative", "moving_atoms": "C5H6NO2", "zero_point_energy_less_the_reactants_eV": 0.07, "wavenumbers_per_cm": [3196, 3191, 3175, 3167, 3142, 2450, 1648, 1609, 1520, 1475, 1392, 1386, 1312, 1240, 1175, 1102, 1090, 1069, 1044, 1039, 1038, 1028, 998, 907, 784, 725, 721, 665, 656, 656, 506, 457, 442, 398, 392, 288, 193, 180, 167, 66, 47, 27]}, "positions_Å": "O56 8.63 5.95 13.53; O71 8.96 6.83 15.95; O78 6.48 7.15 14.85; O81 6.01 4.70 14.92; Al89 7.60 5.64 15.41; O90 8.64 4.17 15.41; C112 6.18 5.64 20.00; C113 7.16 4.77 19.55; C114 7.54 4.81 18.22; N115 6.97 5.66 17.35; C116 6.03 6.51 17.78; C117 5.61 6.53 19.10; H118 5.87 5.63 21.04; H119 7.65 4.07 20.21; H120 8.32 4.17 17.83; H121 5.62 7.20 17.05; H122 4.85 7.24 19.40"}, "rates": {"about": "Rates are by transition-state theory, from each named method's energies on r²SCAN+rVV10's structures, with a value for each temperature. The spread is the range of the methods' logarithms. rev-vdW-DF2 and optB88-vdW are close kin, so their agreement shows little. Gases are ideal, with their translation, rigid rotation, symmetry number and spin. Calculated vibrations are r²SCAN+rVV10's harmonic ones, of the whole molecule and of the surface's light atoms that it engages. A small imaginary one counts as real, and any under 50 cm⁻¹ is raised to that. Every site is taken to cover 0.2 nm², to match the calculated one, to ignore its neighbours and to trap each molecule that strikes it while it's empty. Desorption follows from that by detailed balance. “At once” marks a constant over kT/h, about 10¹³ s⁻¹, where this theory fails and no spread is given. Tunnelling, other conformers and a weakly bound molecule's free gliding are left out, so the spread isn't the whole error. These are single steps on an ideal face, and not rates of growth.", "celsius": [150, 250, 350, 450], "gas_pressure_Pa": 10, "log10_collisions_with_a_site_per_second": [4.5, 4.4, 4.4, 4.3], "the_whole_molecule": {"vibrations": "calculated", "entropy_of_adsorption_J_per_mol_K_at_250_C_and_1_bar": -170, "desorption": {"log10_prefactor_per_second_at_250_C": 17.1, "arrhenius_activation_energy_eV_at_250_C": {"r²SCAN+rVV10": 1.33, "rev-vdW-DF2": 1.2, "optB88-vdW": 1.34, "HSE06-D3(BJ)": 1.32, "ωB97M-V": 1.35}, "log10_rate_constant_per_second": {"r²SCAN+rVV10": [1.3, 4.3, 6.3, 7.8], "rev-vdW-DF2": [2.8, 5.6, 7.4, 8.7], "optB88-vdW": [1.1, 4.2, 6.3, 7.7], "HSE06-D3(BJ)": [1.3, 4.3, 6.4, 7.8], "ωB97M-V": [1.0, 4.1, 6.2, 7.6], "spread": [1.8, 1.5, 1.2, 1.1]}}, "log10_share_of_sites_taken_if_it_did_not_react": {"r²SCAN+rVV10": [0.0, -0.2, -2.0, -3.5], "rev-vdW-DF2": [0.0, -1.2, -3.0, -4.4], "optB88-vdW": [0.0, -0.2, -1.9, -3.4], "HSE06-D3(BJ)": [0.0, -0.3, -2.0, -3.5], "ωB97M-V": [0.0, -0.2, -1.8, -3.3], "spread": [0.0, 1.0, 1.2, 1.1]}}}, "notes_on_the_results": {"doubts": ["One of the face's protons moved to, or well towards, another atom under the bound molecule. The binding includes that, and no barrier to it was searched for."]}, "run_times": ["placing of the adsorbate's starts, by geometry alone: 2 s on 4 vCPUs (AMD EPYC).", "relaxations with a learned potential, and not DFT, 2 runs (122 atoms): 1 to 55 s each on one shared H100.", "anneals by molecular dynamics, and relaxations with a learned potential, and not DFT (122 atoms): 49 s on one shared H100.", "search for poses with the learned potential PET-MAD-S 1.6.0 and D3 (122 atoms): 1,282 s on 16 vCPUs (Intel Xeon).", "r²SCAN+rVV10 relaxation, with the learned potential PET-MAD choosing the steps, 8 runs (111 to 122 atoms): 34 to 67 s each on 16 vCPUs (AMD EPYC).", "r²SCAN+rVV10 single point, with a search for lower electronic states, 3 runs (111 to 122 atoms): 37 to 65 s each on 16 vCPUs (AMD EPYC).", "r²SCAN+rVV10 relaxation of a molecule in the DFT code, with the learned potential PET-MAD choosing the steps (11 atoms): 21 s on 8 vCPUs (AMD EPYC).", "r²SCAN+rVV10 single point of a molecule in the DFT code, with a search for lower electronic states (11 atoms): 37 s on 8 vCPUs (AMD EPYC).", "r²SCAN+rVV10 force constants by finite differences in the DFT code, 2 runs (111 to 122 atoms): 109 to 535 s each on 16 vCPUs (AMD EPYC).", "r²SCAN+rVV10 force constants by finite differences in the DFT code (11 atoms): 182 s on 8 vCPUs (AMD EPYC).", "rev-vdW-DF2 single point, with a search for lower electronic states, 2 runs (111 to 122 atoms): 30 to 33 s each on 16 vCPUs (AMD EPYC).", "optB88-vdW single point, with a search for lower electronic states, 2 runs (111 to 122 atoms): 33 to 39 s each on 16 vCPUs (AMD EPYC).", "HSE06-D3(BJ) single point, with a search for lower electronic states, 2 runs (111 to 122 atoms): 14 to 18 s each on one H200.", "ωB97M-V single point, with a search for lower electronic states, 2 runs (111 to 122 atoms): 23 to 29 s each on one H200.", "rev-vdW-DF2 single point of a molecule in the DFT code, with a search for lower electronic states (11 atoms): 18 s on 8 vCPUs (AMD EPYC).", "optB88-vdW single point of a molecule in the DFT code, with a search for lower electronic states (11 atoms): 22 s on 8 vCPUs (AMD EPYC).", "HSE06-D3(BJ) single point of a molecule in the DFT code, with a search for lower electronic states (11 atoms): 22 s on 8 vCPUs (AMD EPYC).", "ωB97M-V single point of a molecule in the DFT code, with a search for lower electronic states (11 atoms): 49 s on 8 vCPUs (AMD EPYC)."]}